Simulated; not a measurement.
{"formula": "CeInOSe2", "space_group": "P4/nmm", "property": "relaxed structure and formation energy", "method": {"name": "r²SCAN", "program": "dft", "known_error": "On compounds other than oxides and halides in our tests, it missed measured formation enthalpies by 0.06 eV per atom and volumes by 1.6% on average. Its competing phases and elements may have used any of our builds. Put on one zero, their energies agreed within 0.13 meV per atom in nine of ten, but about one magnetic run in fifty ended in another state."}, "notes": ["A learned potential took the relaxation's first steps, and DFT finished it. No distortion of lower symmetry was looked for, except any that an order of spins or orbitals brings, so the crystal may be unstable against one.", "The hull is built from a list of measured and predicted phases of these elements, in the same method. Most of those were relaxed by a learned potential and then loosely by DFT, which in a few left the potential's cell as it was.", "The states at the Fermi level are averaged over about 0.1 eV.", "A label such as Se1 counts that element's sites, in the structure's order.", "Our list of phases has no other structure of this formula, so none was compared.", "r²SCAN leaves the 4f electron of trivalent Ce at the Fermi level, which can make an insulator a metal. A partly filled 4f shell has several states in r²SCAN, and a calculation can end in one that is up to 0.1 eV per atom above the lowest.", "r²SCAN can give a metal moments that are too large, or that the real one lacks, and can choose the wrong order.", "The moment on Ce is the spin alone, without the orbital moment, which opposes the spin and is usually larger."], "caution": "Some of these results are doubtful; see the notes after them.", "values": {"formation_energy_eV_per_atom": -2.027, "energy_above_hull_meV_per_atom": 0, "cohesive_energy_eV_per_atom": 4.88, "band_gap_eV": 0.0, "states_at_fermi_level_per_eV_per_atom": 0.62, "unenhanced_sommerfeld_coefficient_mJ_per_K2_per_mol_of_atoms": 1.46, "density_g_per_cm3": 6.47, "volume_Å3_per_atom": 22.0, "magnetic_order": "antiferromagnetic", "kind_of_order_is_decided_in_this_method": false, "net_moment_μB_per_formula_unit": 0.0, "dimensions_of_bonding": 3, "is_polar": false, "nearest_neighbours_Å": {"Ce–O": 2.35, "In–Se": 2.62}, "neighbours": {"Ce": "4 O at 2.35 Å and 4 Se at 3.19 Å [1 more Se at 3.93 Å]", "In": "6 Se (1 at 2.62, 1 at 2.83 and 4 at 2.85 Å) [InSe₆ octahedron, angles 86 to 94°]", "O": "4 Ce at 2.35 Å", "Se1": "5 In (1 at 2.83 and 4 at 2.85 Å)", "Se2": "1 In at 2.62 Å and 4 Ce at 3.19 Å"}, "shortest_distances_of_other_pairs_Å": {"Ce–Ce": 3.76}, "lowest_mixture_of_other_formulas": [{"formula": "Ce4O4Se3", "space_group": "Pbam", "share_of_atoms": 0.55, "formation_energy_eV_per_atom": -3.111, "structure_is_by_analogy": true}, {"formula": "In2Se3", "space_group": "P6_1", "share_of_atoms": 0.25, "formation_energy_eV_per_atom": -0.692, "structure_is_from": "the Materials Project"}, {"formula": "InSe", "space_group": "P6_3/mmc", "share_of_atoms": 0.2, "formation_energy_eV_per_atom": -0.682, "structure_is_from": "the Materials Project"}], "energy_above_that_mixture_meV_per_atom": -7}, "structure": {"origin_choice": 2, "cell": {"a": 4.014, "c": 13.657}, "sites": [["Ce", "2c", 0.25, 0.25, 0.09], ["In", "2c", 0.25, 0.25, 0.611], ["O", "2a", 0.75, 0.25, 0], ["Se", "2c", 0.25, 0.25, 0.4039], ["Se", "2c", 0.25, 0.25, 0.8026]], "relaxed_in": "r²SCAN", "before_relaxation": {"source": "a calculated one, made by putting other elements into a structure from the Materials Project or the Crystallography Open Database and relaxing it with the learned potential PET-OMat", "space_group": "P4/nmm", "origin_choice": 2, "cell": {"a": 3.996, "c": 14.039}, "sites": [["Ce", "2c", 0.25, 0.25, 0.0884], ["In", "2c", 0.25, 0.25, 0.6145], ["O", "2a", 0.75, 0.25, 0], ["Se", "2c", 0.25, 0.25, 0.404], ["Se", "2c", 0.25, 0.25, 0.8083]]}}, "notes_on_the_results": {"notes": ["Through its 4 O and 4 Se, Ce shares faces with 4 Ce, edges with 4 Ce, and corners with 4 Ce and 4 In. Through its 6 Se, In shares edges with 8 In, and corners with 4 Ce and 4 In (In–Se–In 172°).", "The formation energy is relative to fcc Ce, tetragonal In, O₂ molecules and trigonal Se.", "The Ce₄O₄Se₃ in the mixture lies 59 meV per atom below a measured form, which is in space group Amm2 (COD 4305044).", "The relaxed crystal is itself among the listed phases, one from Alexandria.", "The magnetic order is undecided, since the lowest states are too close to rank with confidence."]}, "run_times": {"relaxation_and_ground_state": ["The learned potential PET-MAD, first guess at the structure, which DFT may not use (10 atoms): 15 s on 4 vCPUs (AMD EPYC).", "r²SCAN single point, 11 runs (10 atoms, spin-polarised): from 27 s to 3.0 min (both of those: 243 k-points, light settings) on 4 vCPUs, summing to 16 min.", "r²SCAN single point, 5 runs (spin-polarised): from 26 s (20 atoms, 98 k-points, light settings) to 15 min (40 atoms, 64 k-points, light settings) on 16 vCPUs (Intel Xeon), summing to 18 min.", "r²SCAN relaxation (10 atoms, 196 k-points, spin-polarised, 7 steps): 80 s on 16 vCPUs (AMD EPYC).", "r²SCAN single point (10 atoms, 243 k-points, light settings): 6 s on 4 vCPUs (AMD EPYC).", "r²SCAN single point, 6 runs (spin-polarised): from 16 s (20 atoms, 128 k-points, light settings) to 75 s (20 atoms, 216 k-points) on 16 vCPUs, summing to 4.6 min.", "r²SCAN relaxation, 4 runs (spin-polarised): from 58 s (20 atoms, 84 k-points, 6 steps) to 5.2 min (40 atoms, 108 k-points, 4 steps) on 16 vCPUs, summing to 11 min.", "r²SCAN single point with band energies (40 atoms, 108 k-points, bands at 70 k-points, spin-polarised): 3.8 min on 16 vCPUs (Intel Xeon).", "Together these used 11 vCPU-hours."]}}